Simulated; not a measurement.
{"formula": "Hf5ZrC4", "space_group": "C2/m", "property": "optical response and colour of a metal", "method": {"name": "r²SCAN", "program": "dft", "known_error": "In our tests on 21 metals, its reflectance near 633 nm missed the measured one by 4 percentage points in the median, but by 19 to 28 in copper, TiN and AuAl₂, and in an earlier test by 38 in VN."}, "notes": ["The spectrum is that of independent particles, without local fields or spin–orbit coupling. The free electrons' damping isn't calculated, but taken as 0.1 eV. The transitions between bands are smeared by 0.1 eV, and their lifetimes, which would smooth peaks and dips, are left out.", "A reflectance is a flat surface's at normal incidence, and the colour is that of its mirror reflection in daylight. They and ε are means over polarisations. The film is free-standing and has that mean ε, and the sunlight is AM1.5G. The sphere is far smaller than the wavelength, and a value for a range is a mean over photon energy.", "The lowest plasmon is taken as the first energy at which ε₁ rises through zero with an ε₂ under 2, or under 5 if that zero is sharp. The strongest peak of energy loss can lie far higher. Over 8 eV ε₁ often grazes zero, so the plasmon can be many eV wide, and another zero could have counted. Its energy hasn't been tested against measurement."], "structure": {"cell": {"a": 14.221, "b": 3.303, "c": 6.604, "beta": 104.31}, "sites": [["Hf", "2a", 0, 0, 0], ["Hf", "4i", 0.3349, 0, 0.1796], ["Hf", "4i", 0.3349, 0, 0.6496], ["Zr", "2c", 0, 0, 0.5], ["C", "4i", 0.1702, 0, 0.591], ["C", "4i", 0.4973, 0, 0.242]], "relaxed_in": "r²SCAN", "starting_structure": "a calculated one from the Alexandria database"}, "values": {"unscreened_plasma_energy_of_free_electrons_eV": 2.67, "least_unscreened_plasma_energy_over_polarisations_eV": 1.92, "polarisation_of_plasmon_and_onset": "in the direction in which the crystal conducts best", "lowest_plasmon_eV": 20.29, "interband_onset_eV": null, "reflectance_percent": {"450 nm": 38, "550 nm": 42, "633 nm": 48, "650 nm": 49}, "permittivity_at_633_nm": {"ε1": 1.4, "ε2": 15}, "interband_ε2": {"0.5 eV": 43, "0.75 eV": 33, "1 eV": 29, "1.25 eV": 22, "1.5 eV": 19, "2 eV": 14, "3 eV": 10, "5 eV": 7.6}, "colour_CIELAB": {"L*": 71, "a*": 3, "b*": 5, "C*": 6}, "sunlight_absorbed_by_an_opaque_piece_percent": 50, "daylight_through_a_10_nm_film_percent": 34, "width_of_hyperbolic_range_eV": 0.0, "absorption_of_a_small_sphere_in_water_um2_per_um3": {"400 to 700 nm": 17, "700 to 1350 nm": 6.4}, "mean_interband_ε2_from_800_to_2500_nm": 28}, "ground_state": {"method": "r²SCAN", "program": "dft", "energy_above_hull_meV_per_atom": 76, "magnetic_order": "none"}, "notes_on_the_results": {"notes": ["The free electrons' plasma energy is 2.67 eV (3.6 along b, 2.2 along c and 1.9 perpendicular to the bc plane). The plasmon is given for light polarised in the direction in which the crystal conducts best. That polarisation's ε₁ first rises through zero at 1.42 eV, but with an ε₂ of 16 that is too damped to count as a plasmon. The lowest zero that is sharp, or has little loss, is the plasmon at 20.29 eV.", "For light polarised in the direction in which the crystal conducts best, the ε₂ of the transitions between bands is already over 1 at 0.3 eV, the lowest energy that is looked at, so no onset is given. A clear window, in which it stays under 1 just above the plasmon, is looked for only where the plasmon lies under 5 eV.", "At 633 nm, by axis, ε is −0.27 + 14i at 5° from c, 0.06 + 13i along b and 4.5 + 18i nearly perpendicular to the bc plane.", "The absorption of a small sphere of it in water has no strong, clear peak between 0.5 and 5 eV, but rises to 49 μm² per μm³ by 5 eV. The sphere's plasmon needs ε₁ near −3.5 and a small ε₂.", "From 0.3 eV, the lowest energy that is looked at, to 1.42 eV, ε₁ is negative for one polarisation and positive for another, and that is the widest of several such stretches. But to count as hyperbolic it has to be larger in size than ε₂ in both, and no such range is 0.05 eV wide. Within that stretch it comes nearest at 0.66 eV, where ε is −17 + 33i along b and 18 + 35i at 26° from a."]}, "run_times": {"this_property": ["r²SCAN single point with independent-particle optics (10 atoms, 450 k-points, 77 empty bands): 36 min on 16 vCPUs (AMD EPYC)."]}}